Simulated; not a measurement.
{"formula": "CoNi14Rh", "space_group": "Amm2", "property": "electric field gradients and quadrupole couplings", "method": {"name": "r²SCAN", "program": "dft", "known_error": "In our tests on 74 crystals, none a known magnet or with a U, 83 quadrupole couplings lay typically 10% from the measured ones, but small ones can be far off, and in four salts with nearly degenerate d orbitals Fe's Mössbauer splittings were mostly 1.6 to 3 times too large."}, "notes": ["The gradients are those of the magnetic state, whose order, uneven filling of the orbitals or slight distortion can give a site a gradient or an asymmetry that the structure's symmetry forbids.", "The remaining notes are on the crystal's structure and ground state.", "r²SCAN puts the magnetic metals Cr, Fe and Co too low in energy beside many of their compounds, so one that has been made can seem unstable, most of all where that element is among its competing phases.", "r²SCAN can give a metal moments that are too large, or that the real one lacks, and can choose the wrong order."], "caution": "Some of these results are doubtful; see the notes after them.", "values": {"sites": null}, "structure": {"cell": {"a": 8.115, "b": 4.954, "c": 8.614}, "sites": [["Co", "2a", 0, 0, 0], ["Ni", "2b", 0.5, 0, 0.1678], ["Ni", "2b", 0.5, 0, 0.6688], ["Ni", "4c", 0.249, 0, 0.8343], ["Ni", "4c", 0.2539, 0, 0.3326], ["Ni", "4d", 0, 0.2488, 0.2481], ["Ni", "4e", 0.5, 0.2495, 0.9175], ["Ni", "8f", 0.2529, 0.247, 0.0843], ["Rh", "2a", 0, 0, 0.4983]], "relaxed_in": "r²SCAN", "starting_structure": "a calculated one from the Alexandria database"}, "ground_state": {"method": "r²SCAN", "program": "dft", "energy_above_hull_meV_per_atom": 23, "magnetic_order": "ferromagnetic"}, "notes_on_the_results": {"notes": ["The gradients are for atoms at rest. Vzz is the tensor's principal value of largest size, in 10²¹ V/m², and η its asymmetry. C_Q is the size of eQVzz/h, for ⁵⁹Co, which has spin 7/2 and Q = +420 mb (Stone, IAEA, INDC(NDS)-0833, 2021). A site's number counts its element's sites in the structure's order. None is given as a value, since a gradient at Co didn't settle.", "The gradient at Co didn't settle, since its Vzz of about −0.24 changes by 0.06 on a coarser mesh of k-points.", "Vzz at other sites: Ni1 −1.50, Ni2 −0.47, Ni3 +1.02, Ni4 −1.45, Ni5 +1.02, Ni6 −0.22 (with η = 0.86, so of unsure sign), Ni7 −1.20, Rh +0.49 (with η = 0.94, so of unsure sign). Vzz at Ni6 is unsure, since it changes much with the k-points.", "At another element's site that isn't called unsure, a coarser mesh of k-points may change the gradient by up to a quarter, or by 0.04 × 10²¹ V/m² where it is small.", "The remaining notes are on the crystal's structure and ground state.", "The ground state leaves out spin–orbit coupling, which is strong on Rh, and can change or remove the moments, and with them the order and any gap."]}, "run_times": {"this_property": ["r²SCAN single point with electric field gradients, 2 runs (16 atoms, spin-polarised): 7.3 min (480 k-points) and 11 min (1,080 k-points) on 16 vCPUs (Intel Xeon)."]}}